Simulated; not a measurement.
{"formula": "Na3Sc2PuTe6", "space_group": "C2/m", "property": "relaxed structure and formation energy", "method": {"name": "r²SCAN+rVV10", "program": "dft", "known_error": "On compounds of Pa to Cm in our tests, with or without rVV10, it missed over 50 measured formation enthalpies by 0.07 to 0.08 eV per atom and 147 volumes by 2.2% on average."}, "notes": ["A learned potential took the relaxation's first steps, and DFT finished it. No distortion of lower symmetry was looked for, except any that an order of spins or orbitals brings, so the crystal may be unstable against one.", "The values with spin–orbit coupling rest on a further run, with no atom moved and the spins started along c. All the others leave it out. With Pa to Cm we haven't tested the coupling's effect on the formation energy against measurement, and it can differ much between functionals and between programs.", "The hull is built from a list of measured and predicted phases of these elements, in the same method. Most of those were relaxed by a learned potential and then loosely by DFT, which in a few left the potential's cell as it was.", "In our tests the cohesive energies of 22 transition metals missed by 0.4 eV per atom on average, and a compound carries its elements' errors in proportion.", "In our tests the cohesive energies of Th to Cm missed by up to 1 eV per atom.", "The density takes Pu's mass number as 244.", "A label such as Na1 counts that element's sites, in the structure's order.", "The formation energy is relative to bcc Na, hcp Sc (ferromagnetic in r²SCAN+rVV10, unlike the real metal; the moments lower that metal by about 40 meV per Sc atom), distorted δ-Pu (not its usual form, antiferromagnetic in r²SCAN+rVV10, unlike the real metal) and trigonal Te.", "Our list of phases has no other structure of this formula, so none was compared.", "A partly filled 5f shell has several states in r²SCAN, and a calculation can end in one that is up to 0.1 eV per atom above the lowest, with another gap and another ranking of the magnetic orders.", "The moments on plutonium are the spins alone, without the orbital moment, which opposes the spin and is usually as large or larger. The real moments on plutonium, and their order, may be quite different, or they may vanish. With five 5f electrons plutonium's real moment is about 1 μB at most, and with six it is zero, so a larger spin here doesn't mean a larger real moment.", "Plutonium has no stable isotope, so this crystal is radioactive.", "Its gap is called direct or indirect in the zone of the magnetic cell, which is twice as large as the crystal's primitive cell and folds its bands.", "With moments on an open 5f shell, the gap in r²SCAN+rVV10 was typically one to two thirds of HSE06's in our tests, both without spin–orbit coupling, which may narrow them.", "r²SCAN+rVV10 can choose the wrong magnetic order, or give one to a crystal that really has none."], "caution": "Some of these results are doubtful; see the notes after them.", "structure": {"cell": {"a": 7.457, "b": 13.005, "c": 7.791, "beta": 108.88}, "sites": [["Na", "2a", 0, 0, 0], ["Na", "4g", 0, 0.3398, 0], ["Sc", "4h", 0, 0.1677, 0.5], ["Pu", "2d", 0, 0.5, 0.5], ["Te", "4i", 0.2259, 0, 0.7271], ["Te", "8j", 0.2512, 0.3247, 0.7286]], "relaxed_in": "r²SCAN+rVV10", "before_relaxation": {"source": "a calculated one from the Alexandria database", "space_group": "C2/m", "cell": {"a": 7.504, "b": 13.006, "c": 7.915, "beta": 108.54}, "sites": [["Na", "2a", 0, 0, 0], ["Na", "4g", 0, 0.339, 0], ["Sc", "4h", 0, 0.1676, 0.5], ["Pu", "2d", 0, 0.5, 0.5], ["Te", "4i", 0.2258, 0, 0.7239], ["Te", "8j", 0.2498, 0.3257, 0.7251]]}}, "values": {"formation_energy_eV_per_atom": -1.388, "energy_above_hull_meV_per_atom": 7, "cohesive_energy_eV_per_atom": 3.93, "band_gap_eV": 0.71, "gap_is_direct": false, "least_direct_gap_eV": 0.86, "density_g_per_cm3": 5.43, "volume_Å3_per_atom": 29.79, "magnetic_order": "antiferromagnetic", "kind_of_order_is_decided_in_this_method": true, "net_moment_μB_per_formula_unit": 0.0, "formation_energy_with_spin_orbit_eV_per_atom": -1.374, "band_gap_with_spin_orbit_eV": 0.64, "dimensions_of_bonding": 3, "is_polar": false, "nearest_neighbours_Å": {"Sc–Te": 2.95, "Na–Te": 3.11, "Pu–Te": 3.11}, "neighbours": {"Na1": "6 Te (2 at 3.11 and 4 at 3.25 Å) [NaTe₆ octahedron, angles 83 to 97°]", "Na2": "6 Te (2 at 3.15, 2 at 3.20 and 2 at 3.25 Å) [NaTe₆ octahedron, angles 82 to 99°]", "Sc": "6 Te (2 at 2.95, 2 at 2.96 and 2 at 2.97 Å) [ScTe₆ octahedron, angles 85 to 92°]", "Pu": "6 Te (2 at 3.11 and 4 at 3.12 Å) [PuTe₆ octahedron, angles 86 to 94°]", "Te1": "2 Sc at 2.97 Å, 1 Pu at 3.11 Å and 3 Na (1 at 3.11 and 2 at 3.20 Å)", "Te2": "2 Sc at 2.95 and 2.96 Å, 1 Pu at 3.12 Å and 3 Na (1 at 3.15 and 2 at 3.25 Å)"}, "lowest_mixture_of_other_formulas": [{"formula": "NaScTe2", "space_group": "R-3m", "share_of_atoms": 0.667, "formation_energy_eV_per_atom": -1.409, "structure_is_by_analogy": true}, {"formula": "NaPuTe2", "space_group": "R-3m", "share_of_atoms": 0.333, "formation_energy_eV_per_atom": -1.364, "structure_is_from": "Alexandria"}], "energy_above_that_mixture_meV_per_atom": 7}, "notes_on_the_results": {"notes": ["Through its 6 Te, each Na shares edges with 6 Na, 4 Sc and 2 Pu, and corners with 4 Sc and 2 Pu. Through its 6 Te, Sc shares edges with 6 Na, 3 Sc and 3 Pu, and corners with 6 Na. Through its 6 Te, Pu shares edges with 6 Na and 6 Sc, and corners with 6 Na.", "Spin–orbit coupling changes the gap by at most a third, and on average narrows the direct gaps by under a third of the least one, so the bands are taken not to be inverted by it. Its band edges weren't searched for again with spin–orbit coupling, so its gap with that may be too wide."]}, "run_times": {"relaxation_and_ground_state": ["The learned potential PET-OMat, first guess at the structure, which DFT may not use (12 atoms): 12 s on 4 vCPUs (AMD EPYC).", "r²SCAN+rVV10 single point, 4 runs (12 atoms, spin-polarised): from 65 s (36 k-points, light settings) to 2.5 min (3×3×3 k-mesh) on 4 vCPUs (Intel Xeon), summing to 6.3 min.", "r²SCAN+rVV10 single point, 11 runs (spin-polarised): from 17 s (24 atoms, 20 k-points, light settings) to 3.0 min (12 atoms, 192 k-points) on 16 vCPUs, summing to 16 min.", "r²SCAN+rVV10 single point (24 atoms, 72 k-points, spin-polarised): 16 min on 32 vCPUs (Intel Xeon).", "r²SCAN+rVV10 relaxation, 2 runs (spin-polarised): 2.8 min (12 atoms, 4×4×4 k-mesh, 6 steps) and 2.9 min (24 atoms, 32 k-points, 2 steps) on 16 vCPUs (Intel Xeon).", "r²SCAN+rVV10 single point, with its SCF unconverged (24 atoms, 72 k-points, spin-polarised): 25 min on 16 vCPUs (Intel Xeon).", "r²SCAN+rVV10 single point with band energies, with its SCF unconverged, 3 runs (24 atoms, 72 k-points, spin-polarised): from 7.9 min (bands at 17 k-points) to 24 min (bands at 121 k-points) on 16 vCPUs, summing to 53 min.", "r²SCAN+rVV10 single point with band energies, 3 runs (24 atoms, 72 k-points, spin-polarised): from 6.2 min (bands at 17 k-points) to 19 min (bands at 121 k-points) on 32 vCPUs, summing to 39 min.", "r²SCAN+rVV10 single point with band energies (24 atoms, 18 k-points, bands at 13 k-points, spin-polarised): 10 min on 16 vCPUs (Intel Xeon).", "r²SCAN+rVV10+SOC single point with band energies (24 atoms, 18 k-points, bands at 13 k-points): 47 min on 16 vCPUs (Intel Xeon).", "Together these used 72 vCPU-hours."]}}